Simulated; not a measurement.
{"fragment": "HCl", "formula": "HCl", "covered_by": "CO*, 8 in the cell, or 7.9 a nm²", "face": "Rh(111)", "about": "Part of a network of reactions for the thermal atomic layer deposition of Rh on itself. The slab was cut from the crystal at rev-vdW-DF2's lattice (a = 3.811 Å), and is 6.6 Å thick, with its lowest 50% of atoms held. In rev-vdW-DF2's tests of this slab with Cl, CO and an adatom, a finer k-mesh than the energies' moved an energy of adsorption by up to 0.01 eV (0.6%), a wider cell (where the site was the same) by 0.04 eV (2.1%), and more held layers by 0.06 eV (3.0%), where the percentages are of those energies' mean size. The clean slab has no moment in rev-vdW-DF2, but r²SCAN+rVV10 has a magnetic state that is 3 meV an atom lower, which isn't used.", "method": "Plane-wave PAW DFT in our DFT code. rev-vdW-DF2 made the structures and vibrations, from starts that learned potentials proposed, and r²SCAN+rVV10, optB88-vdW and RPBE are single points on those structures. optB88-vdW is close kin to rev-vdW-DF2, so their agreement shows little. RPBE has no dispersion, so it binds large fragments too weakly, to the slab and to each other. A star marks what is adsorbed. Energies are electronic, with no zero-point energy unless they say so. PET-MAD ran with D3 dispersion. The slab is Rh64, with its lowest 32 atoms held, in a cell of 1.01 nm² by 22.5 Å, with a dipole correction. Its k-mesh is 2×2 shifted for structures and 3×3 shifted for energies, which are extrapolated from a Gaussian smearing of 0.2 eV. Each energy had a search for lower electronic states. rev-vdW-DF2's also tested for a magnet, and the other methods have spin only where it found one. In a bond or a structure the slab's atoms are marked (s) and the layer's (l), and z is from the slab's highest atom under the layer alone. Atoms count as bonded within 1.22 times the sum of their covalent radii plus 0.1 Å, and hollows of different stacking aren't told apart. Wavenumbers are with the slab held still, so by the reduced mass the stretch of a bond to one of its atoms is too low, by up to about half where that atom is much the lighter. The layer is held still too, so the stretch of a heavy atom's bond to one of its light atoms can be several times too low. The layer's copies are spectators, and whatever the equation names is added to them. Every structure has that same count, which stay whole on the slab but are arranged anew, and its energy is taken against the layer alone, as its own search arranged it, which needn't be the lowest way. What is added can squeeze the spectators into the rest of a small cell, which can cost more than on a wide face at this coverage. Only a metal atom that is added, bare or in a complex, may bond to spectators, and not if one of its ligands is their like. Any other bond to one counts as another species, and so as another step. Whether such a layer would form, or last at a process's temperature, isn't tested here.", "the_layer_alone_in_rev-vdW-DF2": {"copies_by_their_bonds": {"C to 3 Rh": 8}}, "known_errors": ["Against 9 binding energies of H, O and small molecules on Ru, Rh and Ir, derived from measurements, the mean absolute error was 0.33 eV (29% of the mean size) in rev-vdW-DF2, 0.49 (43%) in r²SCAN+rVV10, 0.33 (29%) in optB88-vdW and 0.29 (25%) in RPBE. In rev-vdW-DF2, all of them were too strong. RPBE's error is mostly that of NH₃ and two alkanes, which it binds too weakly or not at all. In rev-vdW-DF2, 7 differences between them of over 0.2 eV (0.61 on average) were 25% off, and 100% had the right sign. So rev-vdW-DF2 missed our pass mark (0.2 eV and 25%, with differences under 50% off and 85% right in sign). Trends between faces are barely tested. No measured case had a halogen, a precursor or a large ligand, or was on Mo or a compound.", "That check is of clean faces. Among spectators only two values were checked, water's binding among O on Ru and CO's barrier to burning among O on Rh (with 0.44 of a layer, against the measured 0.5), and the mean absolute error was 0.18 eV (20% of the mean size) in rev-vdW-DF2, 0.33 (37%) in r²SCAN+rVV10, 0.18 (21%) in optB88-vdW and 0.27 (30%) in RPBE. These are too few for a pass.", "A lower arrangement may exist. A fragment that is no step's reactant has seldom had such a start.", "Of 161 random states and tops on covered faces, a search twice as long from another seed found one lower by over 0.1 eV for 29 (18%), by 1.12 eV at most, and only a higher one for 25. It found one for 1 of the 2 that had none.", "In 14 random cases with no spin in the narrower cells, VASP's r²SCAN+rVV10 gave the saddles' heights over their two ends within 0.008 eV of this program's on average (1.0% of their mean size), and 0.04 eV at worst."], "search": "The learned potential PET-MAD relaxed 56 starts, and then 32 changes to the lowest. Some were set aside, as it bonded to a spectator (13 starts). Another learned potential relaxed the lowest again. DFT relaxed 5 of the proposed structures.", "reaction": "HCl(g) → HCl*", "its_energy_eV": {"covered": {"rev-vdW-DF2": -0.25, "r²SCAN+rVV10": -0.46, "optB88-vdW": -0.32, "RPBE": 0.53, "range": "0.99 eV, 254% of their mean size (0.21 eV without RPBE)", "signs": "differ, but only by RPBE's"}, "clean": {"rev-vdW-DF2": -0.33, "r²SCAN+rVV10": -0.44, "optB88-vdW": -0.34, "RPBE": 0.16}}, "rise_from_the_clean_face_eV": {"rev-vdW-DF2": 0.07, "r²SCAN+rVV10": -0.01, "optB88-vdW": 0.02, "RPBE": 0.37, "range": "0.38 eV, 323% of their mean size (0.08 eV without RPBE)", "signs": "too near zero to tell"}, "in_rev-vdW-DF2": {"bonded": "Cl to 1 Rh", "bonded_on_the_clean_face": "Cl to 1 Rh", "bonds_to_the_slab_Å": {"Cl1–Rh(s)": [2.49]}, "own_bonds_Å": {"Cl1–H2": 1.35}, "bader_charge_e": 0.12, "bader_charges_e": {"Cl1": -0.27, "H2": 0.4}, "work_function_eV": {"the_layer_alone": 7.17, "with_it": 6.7}, "wavenumbers_cm-1": "65 121 161 507 755 2102", "to_the_nearest_spectators_Å": ["H2–O(l) 1.70", "Cl1–O(l) 3.68", "Cl1–O(l) 3.92"], "structure_Å": "Cl1 0.00 0.00 2.43; H2 -1.11 -0.71 2.70; Rh(s) -0.12 -0.03 -0.06; O(l) -2.53 -1.63 2.50; O(l) 3.60 0.73 2.56; O(l) 1.12 -3.75 2.55"}, "run_times": ["a search for a fragment's layers with the learned potential PET-MAD (104 atoms): 1,546 s on 16 vCPUs (AMD EPYC).", "anneals by molecular dynamics, and relaxations with a learned potential, and not DFT (80 atoms): 103 s on one shared H100.", "relaxations with a learned potential, and not DFT, 2 runs (80 to 82 atoms): 1 to 2 s each on one shared H100.", "rev-vdW-DF2 relaxation of a slab in our DFT code, 9 runs (80 to 82 atoms): 43 to 666 s each on 16 vCPUs (AMD EPYC, Intel Xeon).", "rev-vdW-DF2 single point on a slab in our DFT code, with a search for lower electronic states, 4 runs (80 to 82 atoms): 22 to 773 s each on 16 vCPUs (AMD EPYC, Intel Xeon).", "a search for a fragment's poses with the learned potential PET-MAD (66 atoms): 140 s on 16 vCPUs (AMD EPYC).", "a search for a fragment's poses among spectators with the learned potential PET-MAD (82 atoms): 350 s on 16 vCPUs (AMD EPYC).", "r²SCAN+rVV10 single point on a slab in our DFT code, with a search for lower electronic states, 2 runs (80 to 82 atoms): 124 to 198 s each on 16 vCPUs (AMD EPYC).", "optB88-vdW single point on a slab in our DFT code, with a search for lower electronic states, 2 runs (80 to 82 atoms): 42 to 214 s each on 16 vCPUs (AMD EPYC, Intel Xeon).", "RPBE single point on a slab in our DFT code, with a search for lower electronic states, 2 runs (80 to 82 atoms): 39 to 61 s each on 16 vCPUs (AMD EPYC, Intel Xeon).", "rev-vdW-DF2 force constants of an adsorbate by finite differences in our DFT code (82 atoms): 229 s on 16 vCPUs (Intel Xeon)."]}